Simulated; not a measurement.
{"series": "Binding of C₂H₇NO, to give Mn(II) with n × ethanolamine, at a net charge of +2", "what_changes": "the number of ligands, n", "about": "These values are gathered from the members' own records, and the series may have further members that aren't given here. A pair of members is compared in the methods that have both. The methods disagree on it if two put it in opposite orders, each by more than any stated margin, and it's otherwise too close to tell if one is within that margin. Signs are counted likewise. A percentage is null where the mean size is within the margin. Agreement between methods doesn't show that they're right.", "quantities": [{"quantity": "log₁₀ K of binding, with 12 outer waters", "methods_and_checks": ["Single points in def2-TZVPD and SMD water, with any CCSD(T) in a local approximation (DLPNO) and near its basis limit, on B3LYP-D4's structures and vibrations of the lowest forms that a learned potential proposed, at 25 °C. Any CCSD(T) has ωB97M-V's outer waters. All methods share their arrangements, which scatter by about 6 kJ/mol a solute, so small differences between members may be chance. Against 553 binding constants that were measured, or follow from measured constants, ωB97M-V's values with 12 outer waters were 2.5 powers of ten off on average (50% of their mean size), with a mean error of +1.8. The other methods' average misses were: PBE0-D3(BJ) 3.3, r²SCAN-D4 2.9, CCSD(T) 2.5 (on 131). Between like-charged cases that differ only in the ion or the ligand, the 2741 changes were off by 67% of their measured mean size, and 92% of the 1754 of a power of ten or more had the right sign. Within one oxidation state, the 2708 changes were off by 67% of their measured mean size, and 92% of the 1736 of a power of ten or more had the right sign. The check of ωB97M-V, whose marks were 2 powers of ten, 50% and 85%, was missed."], "members": [{"member": "n = 1", "note": "[Mn(H₂O)₆]²⁺ + C₂H₇NO ⇌ [Mn(C₂H₇NO)(H₂O)₄]²⁺ + 2 H₂O. Its record lists a doubt.", "ωB97M-V": 3.0, "PBE0-D3(BJ)": 3.7, "r²SCAN-D4": 2.8}, {"member": "n = 2", "note": "[Mn(C₂H₇NO)(H₂O)₄]²⁺ + C₂H₇NO ⇌ [Mn(C₂H₇NO)₂(H₂O)₂]²⁺ + 2 H₂O. Its record lists a doubt.", "ωB97M-V": 3.4, "PBE0-D3(BJ)": 3.5, "r²SCAN-D4": 2.3}], "agreement": {"margin": 0.5, "all methods": {"on_each_member's_sign": {"agree": 2, "disagree": 0}, "on_each_pair's_order": {"agree": 0, "disagree": 0, "too_close_to_tell": 1}}, "PBE0-D3(BJ) against ωB97M-V": {"on_each_member's_sign": {"agree": 2, "disagree": 0}, "on_each_pair's_order": {"agree": 0, "disagree": 0, "too_close_to_tell": 1}, "mean_difference": 0.4, "mean_absolute_difference_as_percent_of_the_mean_size": 12.5, "mean_absolute_difference_in_changes_between_members_as_percent_of_their_mean_size": null}, "r²SCAN-D4 against ωB97M-V": {"on_each_member's_sign": {"agree": 2, "disagree": 0}, "on_each_pair's_order": {"agree": 0, "disagree": 0, "too_close_to_tell": 1}, "mean_difference": -0.65, "mean_absolute_difference_as_percent_of_the_mean_size": 20.3, "mean_absolute_difference_in_changes_between_members_as_percent_of_their_mean_size": null}}}, {"quantity": "log₁₀ K of binding, with no outer waters", "methods_and_checks": ["Single points in def2-TZVPD and SMD water, with any CCSD(T) in a local approximation (DLPNO) and near its basis limit, on B3LYP-D4's structures and vibrations of the lowest forms that a learned potential proposed, at 25 °C. Each species' form was chosen by ωB97M-V, allowing for outer waters, and so needn't be its lowest without them, or in another method. Against 553 binding constants that were measured, or follow from measured constants, ωB97M-V's values with no outer waters were 9.3 powers of ten off on average (185% of their mean size), with a mean error of +9.3. The other methods' average misses were: PBE0-D3(BJ) 10.0, r²SCAN-D4 10.1, LC-ωPBE-D3(BJ) 10.4, CCSD(T) 9.1 (on 188). Between like-charged cases that differ only in the ion or the ligand, the 2741 changes were off by 121% of their measured mean size, and 93% of the 1754 of a power of ten or more had the right sign. Within one oxidation state, the 2708 changes were off by 120% of their measured mean size, and 93% of the 1736 of a power of ten or more had the right sign. The check of ωB97M-V, whose marks were 2 powers of ten, 50% and 85%, was missed."], "members": [{"member": "n = 1", "note": "[Mn(H₂O)₆]²⁺ + C₂H₇NO ⇌ [Mn(C₂H₇NO)(H₂O)₄]²⁺ + 2 H₂O. Its record lists a doubt.", "ωB97M-V": 4.6, "PBE0-D3(BJ)": 5.1, "r²SCAN-D4": 4.3, "LC-ωPBE-D3(BJ)": 6.0}, {"member": "n = 2", "note": "[Mn(C₂H₇NO)(H₂O)₄]²⁺ + C₂H₇NO ⇌ [Mn(C₂H₇NO)₂(H₂O)₂]²⁺ + 2 H₂O. Its record lists a doubt.", "ωB97M-V": 4.1, "PBE0-D3(BJ)": 4.6, "r²SCAN-D4": 3.9, "LC-ωPBE-D3(BJ)": 5.5}], "agreement": {"margin": 0.5, "all methods": {"on_each_member's_sign": {"agree": 2, "disagree": 0}, "on_each_pair's_order": {"agree": 0, "disagree": 0, "too_close_to_tell": 1}}, "PBE0-D3(BJ) against ωB97M-V": {"on_each_member's_sign": {"agree": 2, "disagree": 0}, "on_each_pair's_order": {"agree": 0, "disagree": 0, "too_close_to_tell": 1}, "mean_difference": 0.5, "mean_absolute_difference_as_percent_of_the_mean_size": 11.5, "mean_absolute_difference_in_changes_between_members_as_percent_of_their_mean_size": null}, "r²SCAN-D4 against ωB97M-V": {"on_each_member's_sign": {"agree": 2, "disagree": 0}, "on_each_pair's_order": {"agree": 0, "disagree": 0, "too_close_to_tell": 1}, "mean_difference": -0.25, "mean_absolute_difference_as_percent_of_the_mean_size": 5.7, "mean_absolute_difference_in_changes_between_members_as_percent_of_their_mean_size": null}, "LC-ωPBE-D3(BJ) against ωB97M-V": {"on_each_member's_sign": {"agree": 2, "disagree": 0}, "on_each_pair's_order": {"agree": 0, "disagree": 0, "too_close_to_tell": 1}, "mean_difference": 1.4, "mean_absolute_difference_as_percent_of_the_mean_size": 32.2, "mean_absolute_difference_in_changes_between_members_as_percent_of_their_mean_size": null}}}, {"quantity": "the product's shortest bond from the centre to that ligand, in Å", "methods_and_checks": ["B3LYP-D4 in C-PCM water, with no outer waters. Each species' form was chosen by ωB97M-V, allowing for outer waters, and so needn't be its lowest without them, or in another method."], "members": [{"member": "n = 1", "note": "In [Mn(C₂H₇NO)(H₂O)₄]²⁺.", "B3LYP-D4": 2.236}, {"member": "n = 2", "note": "In [Mn(C₂H₇NO)₂(H₂O)₂]²⁺.", "B3LYP-D4": 2.235}]}]}